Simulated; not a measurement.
{"formula": "AuScO2", "space_group": "R-3m", "property": "surface energy and band edges", "of": {"face": "(1 1 -2 0)", "termination": "AuScO2, with AuScO2 at 1.62 Å beneath it as cut"}, "method": {"name": "r²SCAN on a slab, with HSE06 for the band edges that are marked so", "program": "dft", "known_error": "In our tests on ten faces, ionisation energies were on average 0.4 eV off in HSE06 and 0.8 in r²SCAN, and up to 1.1 and 1.7 too low (MgO), and seven faces' affinities 0.3 and 0.4 eV off on average, and up to 0.9 and 1.2; the surface energy is untested."}, "notes": ["The cut breaks 11.7 Sc–O (2.12 Å) bonds per nm², for the two new faces together.", "The slab is bare and stoichiometric. A learned potential (PET-OMat) chose its cut and starting positions, from which r²SCAN relaxed it, with its middle held. A reconstruction may have been missed.", "The remaining notes are on the crystal's structure and ground state.", "In our tests on compounds of Rh, Ir, Pd, Pt or Au with oxygen or a halogen, the gap in r²SCAN was typically 30 to 50% narrower than HSE06's, which may itself be too wide.", "With spin–orbit coupling a gap in r²SCAN is usually too narrow, so it needn't be nearer the real one than the gap without."], "structure": {"cell": {"a": 3.236, "c": 18.255}, "sites": [["Au", "3a", 0, 0, 0], ["Sc", "3b", 0, 0, 0.5], ["O", "6c", 0, 0, 0.112]], "relaxed_in": "r²SCAN", "starting_structure": "a calculated one from the Open Quantum Materials Database", "slab": {"atoms": 44, "thickness_A": 17.8, "surface_cell": {"a": 5.61, "b": 6.37, "gamma": 72.9}}}, "values": {"surface_energy_J_per_m2": 1.14, "ionisation_energy_eV": 4.43, "electron_affinity_eV": 2.22, "ionisation_energy_hse06_eV": 4.76, "electron_affinity_hse06_eV": 1.8, "gap_at_face_eV": 2.22, "tensile_surface_stress_averaged_over_directions_N_per_m": 0.3, "outer_atoms_move_out_from_slab_middle_A": {"O": -0.06, "Sc": -0.18, "Au": -0.1}}, "ground_state": {"method": "r²SCAN", "program": "dft", "energy_above_hull_meV_per_atom": 18, "magnetic_order": "none"}, "notes_on_the_results": {"notes": ["The values leave out spin–orbit coupling, which takes the crystal's gap from 2.22 to 2.05 eV, and can move both band edges."]}, "run_times": {"this_property": ["The learned potential PET-OMat, first guess at the structure, which DFT may not use (4 atoms): 8 s on 4 vCPUs (Intel Xeon).", "The learned potential PET-OMat, screening and relaxations of candidate slabs, 3 runs (at most 128 atoms): from 39 s (1 face) to 5.9 min (12 faces) on 16 vCPUs (AMD EPYC), summing to 9.0 min.", "r²SCAN relaxation in a fixed cell, 6 runs (cell with vacuum): from 7 s (28 atoms, 9 k-points, 4 steps) to 61 s (80 atoms, 9 k-points, 4 steps) on 16 vCPUs, summing to 2.7 min.", "r²SCAN single point, 9 runs: from 4 s (4 atoms, 252 k-points) to 59 s (24 atoms, 28 k-points, cell with vacuum) on 4 vCPUs, summing to 3.1 min.", "r²SCAN single point, 7 runs (cell with vacuum): from 13 s (56 atoms, 4 k-points) to 3.8 min (40 atoms, 119 k-points) on 16 vCPUs, summing to 7.0 min.", "r²SCAN single point with band energies, 3 runs (cell with vacuum): from 27 s (32 atoms, 28 k-points, bands at 28 k-points) to 2.2 min (80 atoms, 12 k-points, bands at 20 k-points) on 16 vCPUs (Intel Xeon), summing to 3.3 min.", "r²SCAN single point with band energies (4 atoms, 196 k-points, bands at 1 k-point): 7 s on 4 vCPUs (Intel Xeon).", "HSE06 single point with band energies (4 atoms, 196 k-points, bands at 5 k-points): 10 s on 16 vCPUs (AMD EPYC).", "HSE06 single point, 3 runs (cell with vacuum): from 17 s (24 atoms, 8 k-points) to 52 s (56 atoms, 4 k-points) on 16 vCPUs (AMD EPYC), summing to 87 s.", "Together these used 6.5 vCPU-hours.", "These runs were for 4 cuts of its faces together."]}}